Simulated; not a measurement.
{"formula": "TaMn2FeC", "space_group": "P4/mmm", "property": "Bader charges", "method": {"name": "r²SCAN, with Bader's analysis of the density", "program": "our DFT code", "known_error": "In our tests on over 100 crystals, our DFT code's and VASP's mean charges of an element differed by 0.01 e in the median, and by about 0.3 e at most, in perchlorates, where our DFT code's match a calculation with all the electrons."}, "notes": ["A Bader charge is not an oxidation state: in a salt it's usually smaller, and in an alloy it also counts how the atoms share the space.", "Our own script averages the atoms' charges, and gives any maximum of the density on a bond between two like atoms of a non-metal or metalloid to those atoms.", "Electrons between the atoms, as in an electride, count as an atom's unless the density has a maximum there.", "The values leave out spin–orbit coupling.", "The remaining notes are on the crystal's structure and ground state.", "r²SCAN puts the magnetic metals Cr, Fe and Co too low in energy beside many of their compounds, so one that has been made can seem unstable, most of all where that element is among its competing phases.", "r²SCAN can give a metal moments that are too large, or that the real one lacks, and can choose the wrong order."], "structure": {"cell": {"a": 3.819, "c": 3.842}, "sites": [["Ta", "1a", 0, 0, 0], ["Mn", "2e", 0, 0.5, 0.5], ["Fe", "1c", 0.5, 0.5, 0], ["C", "1d", 0.5, 0.5, 0.5]], "relaxed_in": "r²SCAN", "starting_structure": "a calculated one from the Alexandria database"}, "values": {"mean_charges_e": {"Ta": 1.04, "Mn": 0.19, "Fe": 0.06, "C": -1.48}, "mean_basin_volumes_Å3": {"Ta": 14.3, "Mn": 11.0, "Fe": 11.1, "C": 8.6}}, "ground_state": {"method": "r²SCAN", "program": "our DFT code", "energy_above_hull_meV_per_atom": 287, "magnetic_order": "ferrimagnetic"}, "run_times": {"this_property": ["Our DFT code, r²SCAN single point with Bader charges (5 atoms, 1,458 k-points, spin-polarised): 1.7 min on 4 vCPUs (Intel Xeon)."]}}